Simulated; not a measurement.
{"formula": "TiNbVZn", "space_group": "P4mm", "property": "relaxed structure and formation energy", "method": {"name": "r²SCAN", "program": "dft", "known_error": "On magnetic metals in our tests, it missed measured formation enthalpies by 0.08 eV per atom and volumes by 2% on average. Its competing phases and elements may have used any of our builds. Put on one zero, their energies agreed within 0.13 meV per atom in nine of ten, but about one magnetic run in fifty ended in another state."}, "notes": ["A learned potential took the relaxation's first steps, and DFT finished it. No distortion of lower symmetry was looked for, except any that an order of spins or orbitals brings, so the crystal may be unstable against one.", "The hull is built from a list of measured and predicted phases of these elements, in the same method. Most of those were relaxed by a learned potential and then loosely by DFT, which in a few left the potential's cell as it was.", "In our tests the cohesive energies of 22 transition metals missed by 0.4 eV per atom on average, and a compound carries its elements' errors in proportion.", "The states at the Fermi level are averaged over about 0.1 eV.", "Our list of phases has no other structure of this formula, so none was compared.", "r²SCAN can give a metal moments that are too large, or that the real one lacks, and can choose the wrong order."], "structure": {"cell": {"a": 3.245, "c": 5.947}, "sites": [["Ti", "1a", 0, 0, 0], ["Nb", "1a", 0, 0, 0.4832], ["V", "1b", 0.5, 0.5, 0.2486], ["Zn", "1b", 0.5, 0.5, 0.7527]], "relaxed_in": "r²SCAN", "before_relaxation": {"source": "a calculated one from the Alexandria database", "space_group": "P4mm", "cell": {"a": 3.249, "c": 5.985}, "sites": [["Ti", "1a", 0, 0, 0], ["Nb", "1a", 0, 0, 0.4766], ["V", "1b", 0.5, 0.5, 0.2453], ["Zn", "1b", 0.5, 0.5, 0.7494]]}}, "values": {"formation_energy_eV_per_atom": -0.066, "energy_above_hull_meV_per_atom": 90, "cohesive_energy_eV_per_atom": 4.38, "band_gap_eV": 0.0, "states_at_fermi_level_per_eV_per_atom": 1.02, "unenhanced_sommerfeld_coefficient_mJ_per_K2_per_mol_of_atoms": 2.4, "density_g_per_cm3": 6.82, "volume_Å3_per_atom": 15.65, "magnetic_order": "antiferromagnetic", "kind_of_order_is_decided_in_this_method": true, "net_moment_μB_per_formula_unit": 0.0, "dimensions_of_bonding": 3, "is_polar": true, "nearest_neighbours_Å": {"Nb–V": 2.69, "Ti–Zn": 2.73}, "neighbours": {"Ti": "4 Zn at 2.73 Å, 4 V at 2.73 Å, 2 Nb at 2.87 and 3.07 Å and 4 Ti at 3.24 Å", "Nb": "4 V at 2.69 Å, 4 Zn at 2.80 Å, 2 Ti at 2.87 and 3.07 Å and 4 Nb at 3.24 Å", "V": "4 Nb at 2.69 Å, 4 Ti at 2.73 Å, 2 Zn at 2.95 and 3.00 Å and 4 V at 3.24 Å", "Zn": "4 Ti at 2.73 Å, 4 Nb at 2.80 Å, 2 V at 2.95 and 3.00 Å and 4 Zn at 3.24 Å"}, "lowest_mixture_of_other_formulas": [{"formula": "TiZn", "space_group": "P4/mmm", "share_of_atoms": 0.5, "formation_energy_eV_per_atom": -0.263, "structure_is_by_analogy": true}, {"formula": "NbV2", "space_group": "P6_3/mmc", "share_of_atoms": 0.375, "formation_energy_eV_per_atom": -0.063, "structure_is_by_analogy": true}, {"formula": "Nb", "share_of_atoms": 0.125}], "energy_above_that_mixture_meV_per_atom": 90}, "notes_on_the_results": {"notes": ["The formation energy is relative to ω-Ti (lower in r²SCAN than its usual form), bcc Nb, bcc V and hcp Zn."]}, "run_times": {"relaxation_and_ground_state": ["The learned potential PET-OMat, first guess at the structure, which DFT may not use (4 atoms): 8 s on 4 vCPUs (AMD EPYC).", "r²SCAN single point, 12 runs: from 4 s (4 atoms, 150 k-points, spin-polarised) to 48 s (16 atoms, 128 k-points, spin-polarised, light settings) on 4 vCPUs, summing to 3.5 min.", "r²SCAN single point (8 atoms, 1,728 k-points, spin-polarised): 37 s on 16 vCPUs (Intel Xeon).", "r²SCAN relaxation, 4 runs (4 atoms, 576 k-points, spin-polarised): from 25 s (6 steps) to 68 s (7 steps) on 4 vCPUs, summing to 3.2 min.", "r²SCAN relaxation, 4 runs (spin-polarised): from 17 s (8 atoms, 288 k-points, 5 steps) to 62 s (4 atoms, 3,456 k-points, 6 steps) on 16 vCPUs, summing to 2.8 min.", "r²SCAN single point with band energies (8 atoms, 1,728 k-points, bands at 153 k-points, spin-polarised): 28 s on 16 vCPUs (AMD EPYC).", "Together these used 90 vCPU-minutes."]}}